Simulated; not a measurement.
{"formula": "SrAuIn2", "space_group": "P2_1/m", "property": "Mössbauer parameters", "of": {"nucleus": "197Au"}, "method": {"name": "r²SCAN", "program": "dft", "known_error": "Those of linear gold(I) were 11 to 38% too small, and those of square-planar gold(III) up to 1.9 mm/s off, most of all where the measured one is near zero."}, "notes": ["Spin–orbit coupling is left out, which can move the gradients at and beside Au and In. In our tests it moved some heavy elements' by next to nothing, and Bi's in Bi₂Se₃ by over half.", "The line was fitted to shifts from −1.47 to +2.45 mm/s, so one outside that range may be further off."], "caution": "The crystal's structure or ground state is in some doubt; see the notes after the results.", "values": {"sites": {"Au": {"isomer_shift_mm_per_s": null, "quadrupole_splitting_mm_per_s": 1.49, "Vzz_1e21_V_per_m2": 13.5, "asymmetry": 0.5, "Vzz_axis": "along b"}}}, "structure": {"cell": {"a": 5.405, "b": 4.916, "c": 8.364, "beta": 96.2}, "sites": [["Sr", "2e", 0.0232, 0.25, 0.197], ["Au", "2e", 0.1837, 0.25, 0.6064], ["In", "2e", 0.486, 0.25, 0.9052], ["In", "2e", 0.6728, 0.25, 0.5551]], "relaxed_in": "r²SCAN", "starting_structure": "a calculated one from the Alexandria database"}, "ground_state": {"method": "r²SCAN", "program": "dft", "energy_above_hull_meV_per_atom": 77, "magnetic_order": "none"}, "notes_on_the_results": {"notes": ["The parameters are for atoms at rest. Velocities are for the γ ray of 77.3 keV. The splitting has the sign of eQVzz, for the ground level's tabulated quadrupole moment Q of +547 mb (Stone, IAEA, INDC(NDS)-0833, 2021).", "At Au the isomer shift comes out as +3.96 mm/s.", "By Löwdin's projections in the DFT code, Au's d orbitals hold 9.65 electrons, and dxy + dx²−y² − (dxz + dyz)/2 − dz² is −0.02, with z along the axis of Vzz. These counts move charge from anions to cations, so they compare only between sites with like neighbours, and to about 0.03 electron. A positive imbalance makes Vzz more positive, but uneven p orbitals, which aren't counted, often outweigh it.", "The isomer shift is against a source in Pt, from the density at the nucleus by a straight line that is fitted to the measured shifts of 12 sites. It misses those by nearly a fifth of their range, so the shift isn't given as a value.", "The remaining notes are on the crystal's structure and ground state.", "Another structure of this formula, one built by analogy with a form of CaAuIn₂, in space group Cmcm, lies 71 meV per atom below the crystal."]}, "run_times": {"this_property": ["r²SCAN single point with electric field gradients (8 atoms, 1,872 k-points): 55 s on 16 vCPUs (Intel Xeon).", "r²SCAN single point with electric field gradients on a coarser k-mesh as a check (8 atoms, 858 k-points): 86 s on 4 vCPUs (Intel Xeon).", "r²SCAN single point (8 atoms, 400 k-points): 20 s on 16 vCPUs (Intel Xeon).", "Together these used 26 vCPU-minutes."]}}